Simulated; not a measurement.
{"formula": "Tb2FeGa8", "space_group": "P4/mmm", "property": "phonon-limited electrical resistivity", "method": {"name": "An attempt at harmonic phonons and their coupling to each spin's electrons by linear response in PBEsol, without spin–orbit coupling", "program": "our DFT code", "known_error": "It leaves out magnons and disorder of the spins, and in our tests it gave 0.24 to 0.79 times the measured resistivities of seven magnets that are ordered at 300 K, and Fe's current a polarisation of 21%, against 77% measured in a film (arXiv:2412.20531), but no crystal in those tests has 4f moments."}, "notes": ["It's in PBEsol since we don't run r²SCAN's linear response on magnets.", "The remaining notes are on the crystal's structure and ground state.", "Tb is calculated as trivalent, with its 4f electrons held in the core, so their moment and levels are left out. Its PAW file is pslibrary's, regenerated with an added f projector that was set by agreement with VASP.", "r²SCAN puts the magnetic metals Cr, Fe and Co too low in energy beside many of their compounds, so one that has been made can seem unstable, most of all where that element is among its competing phases.", "r²SCAN can give a metal moments that are too large, or that the real one lacks, and can choose the wrong order."], "values": {"resistivity_300K_microohm_cm": null}, "structure": {"cell": {"a": 4.221, "c": 11.127}, "sites": [["Tb", "2g", 0, 0, 0.3075], ["Fe", "1a", 0, 0, 0], ["Ga", "2e", 0, 0.5, 0.5], ["Ga", "2h", 0.5, 0.5, 0.3059], ["Ga", "4i", 0, 0.5, 0.1169]], "relaxed_in": "r²SCAN", "starting_structure": "a calculated one from the Materials Project"}, "ground_state": {"method": "r²SCAN", "program": "our DFT code", "energy_above_hull_meV_per_atom": 20, "magnetic_order_without_4f_moments": "antiferromagnetic"}, "notes_on_the_results": {"notes": ["No value is given. PBEsol loses its moments, so the response would be of another state than the ground state's. Either state may be the real one."]}, "run_times": {"this_property": ["Our DFT code, PBEsol single point, 2 runs (22 atoms): 14 s (25 k-points, spin-polarised) and 26 s (243 k-points) on 4 vCPUs (AMD EPYC).", "Our DFT code, PBEsol single point (22 atoms, 243 k-points, spin-polarised): 34 s on 16 vCPUs (Intel Xeon).", "Our DFT code, PBEsol relaxation (22 atoms, 100 k-points, spin-polarised, 6 steps): 75 s on 16 vCPUs (AMD EPYC).", "Together these used 32 vCPU-minutes."]}}